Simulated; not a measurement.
{"formula": "SrCa3Pd", "space_group": "Pmn2_1", "property": "plasma frequency and Fermi velocity", "method": {"name": "r²SCAN+rVV10", "program": "The DFT code and BoltzTraP2 26.3.1", "known_error": "In our tests on 28 metals, its plasma frequencies missed the measured ones by 13% in the median and were mostly too high, most of all in the magnets Fe and FeSn, at 1.7 and 2.6 times the measured."}, "notes": ["BoltzTraP2 interpolated the bands from 1620 irreducible k-points. The sums over the Fermi surface are at 300 K, without spin–orbit coupling. The plasma frequency is Drude's, unscreened. All electrons are taken to have one mean free path λ, which isn't calculated. Correlations that make electrons heavier are left out."], "structure": {"cell": {"a": 8.071, "b": 7.035, "c": 6.748}, "sites": [["Sr", "2a", 0, 0.1609, 0], ["Ca", "2a", 0, 0.8292, 0.4958], ["Ca", "4b", 0.2483, 0.3399, 0.4946], ["Pd", "2a", 0, 0.5104, 0.2487]], "relaxed_in": "r²SCAN+rVV10", "starting_structure": "a calculated one from the Alexandria database"}, "values": {"plasma_frequency_eV": 2.08, "rms_fermi_velocity_1e5_m_per_s": 3.17, "resistivity_times_mean_free_path_1e-16_ohm_m2": 38.7, "lowest_plasma_frequency_eV": 1.88, "highest_plasma_frequency_eV": 2.24, "resistivity_times_mean_free_path_along_best_axis_1e-16_ohm_m2": 34.9, "resistivity_times_mean_free_path_along_worst_axis_1e-16_ohm_m2": 46.4}, "ground_state": {"method": "r²SCAN+rVV10", "program": "dft", "energy_above_hull_meV_per_atom": 44, "magnetic_order": "none"}, "notes_on_the_results": {"notes": ["The plasma frequency is 2.24 eV along a, 2.11 along c and 1.88 along b, with a root mean square of 2.08. On their own k-mesh, these sums have 0.63 states per eV and atom at the Fermi level.", "The resistivity times λ is 34.9 × 10⁻¹⁶ Ω m² along a, 36.6 along c and 46.4 along b, with a harmonic mean of 38.7."]}, "run_times": {"this_property": ["r²SCAN+rVV10 single point with band energies, 9 runs (10 atoms, 120 k-points): from 15 s (bands at 45 k-points) to 2.8 min (bands at 1,620 k-points) on 16 vCPUs, summing to 7.2 min.", "BoltzTraP2, band interpolation and Boltzmann transport, 5 runs (10 atoms, 8 bands): from 2 s (45 irreducible k-points) to 12 s (1,620 irreducible k-points) on 4 vCPUs (AMD EPYC), summing to 22 s.", "Together these used 1.9 vCPU-hours."]}}